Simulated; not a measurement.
{"formula": "Ga2GeSe", "space_group": "I-42d", "property": "point defect", "of": {"defect": "interstitial H"}, "method": {"name": "DD-RSH-CAM supercell at one k-point, with the atoms held where r²SCAN left them after a search in PBEsol, and corrected for its size", "program": "VASP 6.6.1, with our DFT code for the band gap and the permittivities, and pydefect 0.10.1 for the correction", "known_error": "Hydrogen's levels were 0.13 eV from measured ones on average in eight semiconductors."}, "notes": ["Charges from +1 to −1 were calculated, in a supercell of 48 atoms whose images lie 10.7 Å apart. There, at one mean-value k-point, away from Γ, VASP relaxed twelve defect structures with PBEsol, and then, with r²SCAN, the best at each charge that the defect held. A relaxation stops, often at its first step in the second functional, once it is predicted to gain under 4 meV more in the first or 8 meV in the second, and that gain is counted. One that runs out of steps may have up to 50 meV left. The size correction (after Kumagai and Oba) uses a static permittivity of 15.5 to 16.4 by axis.", "Only its likeliest places were calculated, so a lower one may have been missed. Only the nearest neighbours are listed, so longer bonds may be left out."], "structure": {"cell": {"a": 5.728, "c": 11.579}, "sites": [["Ga", "8d", 0.2283, 0.25, 0.125], ["Ge", "4a", 0, 0, 0], ["Se", "4b", 0, 0, 0.5]], "relaxed_in": "r²SCAN", "starting_structure": "a calculated one from the Alexandria database"}, "values": {"host_band_gap_eV": 1.33, "stable_charges": [1, -1], "transition_levels": [{"charges": "+1/-1", "above_valence_band_eV": 1.06, "below_conduction_band_eV": 0.28}]}, "ground_state": {"method": "r²SCAN", "program": "our DFT code", "energy_above_hull_meV_per_atom": 0, "magnetic_order": "none"}, "notes_on_the_results": {"notes": ["VASP then ran DD-RSH-CAM on two of the defect's structures and on the perfect cell, with the atoms held. Those are the states that were stable in r²SCAN or might become so, and the hybrid hasn't tested any other charge. The valence-band top is the perfect cell's highest level, moved by r²SCAN's step from its k-point to the true top, and the gap of 1.3 eV is DD-RSH-CAM's by our DFT code. DD-RSH-CAM's share of exact exchange falls from 100% at short range to 8% at long range, which is the inverse of the crystal's electronic permittivity, and is half way between at 0.4 Å.", "As the Fermi level rises through the gap, the defect's charge goes from +1 to −1. (+1/−1) lies 1.06 eV above the valence-band top and 0.28 eV below the conduction-band bottom. It takes more than one electron at once (negative U), and there the charge 0 lies 0.27 eV higher by a hydrogen-like estimate.", "Counting from the valence-band top, the study from r²SCAN's energies, in HSE06's gap of 1.2 eV, has (+1/−1) at 0.92 eV. That puts (+1/−1) 0.28 eV below HSE06's conduction-band bottom.", "At a charge of +1, it has 1 Ge at 1.62 Å and 1 Ga at 1.69 Å. At a charge of −1, it has 2 Ga at 1.69 to 1.90 Å.", "The remaining notes are on the crystal's structure and ground state.", "At its size, the gap in r²SCAN is typically 20 to 40% too narrow, by our tests, and can be under half the real one."]}, "run_times": {"this_property": ["Our DFT code, r²SCAN DFPT permittivity and Born charges with their ground state (8 atoms, 147 k-points, further k-points of its own for the field's response): 59 s on 16 vCPUs (AMD EPYC).", "Our DFT code, RPA@r²SCAN dielectric matrix at one q-point with its ground state (8 atoms, 4 k-points, 793 empty bands, 150 eV screening cutoff): 16 s on 16 vCPUs (AMD EPYC).", "Our DFT code, DD-RSH-CAM single point (8 atoms, 75 k-points): 42 s on 16 vCPUs (AMD EPYC).", "Our DFT code, DD-RSH-CAM's screened stand-in single point with band energies (8 atoms, 75 k-points, bands at 1 k-point): 53 s on 16 vCPUs (AMD EPYC).", "Our DFT code, r²SCAN single point (8 atoms, 75 k-points): 15 s on 4 vCPUs (Intel Xeon).", "Our DFT code, HSE06 single point with band energies (8 atoms, 75 k-points, bands at 1 k-point): 26 s on 16 vCPUs (AMD EPYC).", "Our DFT code, r²SCAN single point with band energies (8 atoms, 5×5×5 k-mesh, bands at 4 k-points): 10 s on 4 vCPUs (AMD EPYC).", "Our DFT code, r²SCAN DFPT Γ-point phonons, permittivity and Born charges with their ground state (8 atoms, 147 k-points, further k-points of its own for the field's response): 79 s on 16 vCPUs (AMD EPYC).", "pydefect, finite-size charge corrections, 14 runs: 2 to 3 s each on 4 vCPUs, summing to 35 s.", "Its runs, timed or not, include those on the perfect crystal, and the semilocal search for the defect's structures."]}}